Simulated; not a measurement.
{"formula": "Sc2S3", "space_group": "C2/m", "property": "Raman spectrum", "method": {"name": "harmonic modes at Γ, from force constants, Born charges and Raman tensors by perturbation theory in r²SCAN, with Placzek's formula for a powder's areas at 532 nm and 300 K, off resonance", "program": "The DFT code, with our own scripts for the modes, their symmetries and their areas", "known_error": "In our tests on 40 insulators, half of 110 measured Raman lines were met within 1.4%, and nine in ten within 7%; the line of largest area was the one that is measured strongest in 8 of 10 crystals (whose spectra we took from memory), and no efficiency was set against a measured one."}, "notes": ["Strongest means of largest area. Widths aren't calculated, and a narrow line may stand taller.", "Only a few kinds of bond are examined in naming a mode's motion, so it may also stretch others.", "The remaining notes are on the crystal's structure and ground state.", "The gap in r²SCAN is typically 20 to 30% too narrow, by our tests."], "caution": "Some of these results are doubtful; see the notes after them.", "values": {"lines_allowed_by_symmetry": 12, "strongest_line_cm-1": 291, "strongest_line_percent_of_area": 41, "strongest_line_efficiency_1e-9_per_cm_per_sr": 1000, "total_efficiency_1e-9_per_cm_per_sr": 2400, "lines": [{"frequency_cm-1": 142, "symmetry": "Bg", "area_percent_of_strongest": 3, "kinetic_energy_and_motion": "Sc 74%, S 26%"}, {"frequency_cm-1": 188, "symmetry": "Bg", "area_percent_of_strongest": 5, "kinetic_energy_and_motion": "S 62%, Sc 38%"}, {"frequency_cm-1": 198, "symmetry": "Ag", "area_percent_of_strongest": 15, "kinetic_energy_and_motion": "S 54%, Sc 46%"}, {"frequency_cm-1": 226, "symmetry": "Bg", "area_percent_of_strongest": 13, "kinetic_energy_and_motion": "S 100%"}, {"frequency_cm-1": 238, "symmetry": "Bg", "area_percent_of_strongest": 3, "kinetic_energy_and_motion": "S 81%, Sc 19%"}, {"frequency_cm-1": 241, "symmetry": "Ag", "area_percent_of_strongest": 11, "kinetic_energy_and_motion": "S 95%"}, {"frequency_cm-1": 257, "symmetry": "Ag", "area_percent_of_strongest": 50, "kinetic_energy_and_motion": "S 79%, Sc 21%"}, {"frequency_cm-1": 262, "symmetry": "Bg", "area_percent_of_strongest": 17, "kinetic_energy_and_motion": "S 91%; stretches Sc–S"}, {"frequency_cm-1": 291, "symmetry": "Ag", "area_percent_of_strongest": 100, "kinetic_energy_and_motion": "S 83%, Sc 17%; stretches Sc–S"}, {"frequency_cm-1": 302, "symmetry": "Ag", "area_percent_of_strongest": 8, "kinetic_energy_and_motion": "S 89%"}, {"frequency_cm-1": 308, "symmetry": "Bg", "area_percent_of_strongest": 9, "kinetic_energy_and_motion": "Sc 60%, S 40%; stretches Sc–S"}, {"frequency_cm-1": 337, "symmetry": "Ag", "area_percent_of_strongest": 6, "kinetic_energy_and_motion": "S 100%; stretches Sc–S"}], "optical_modes_by_where_symmetry_allows_them": {"Raman": "6Ag + 6Bg", "infrared": "6Au + 9Bu"}, "mean_electronic_permittivity": 7.14}, "structure": {"cell": {"a": 6.404, "b": 11.076, "c": 6.37, "beta": 109.55}, "sites": [["Sc", "2a", 0, 0, 0], ["Sc", "2d", 0, 0.5, 0.5], ["Sc", "4g", 0, 0.3328, 0], ["S", "4i", 0.2622, 0, 0.7556], ["S", "8j", 0.2487, 0.338, 0.7595]], "relaxed_in": "r²SCAN", "starting_structure": "a calculated one from the Materials Project"}, "ground_state": {"method": "r²SCAN", "program": "dft", "energy_above_hull_meV_per_atom": 0, "magnetic_order": "none"}, "notes_on_the_results": {"notes": ["In the vibration at 291 cm⁻¹, with the largest move of an atom taken as 0.1 Å, the first-order changes of length include −0.08 to +0.10 Å for Sc–S (2.55 to 2.64 Å long, and changing most at 2.57).", "For the three strongest lines, the sites with at least 15% of the kinetic energy are: S1 (44%), S2 (39%) and Sc3 (17%) in the Ag line at 291 cm⁻¹; S2 (63%), Sc3 (21%) and S1 (16%) in the Ag line at 257 cm⁻¹; S2 (78%) in the Bg line at 262 cm⁻¹. An element's sites are numbered in the structure's order.", "With a least direct gap of only 1.87 eV in r²SCAN, the Raman strengths are rough, and in our test a gap of 1.2 eV gave ZnO the wrong strongest line. They grow fast as a gap narrows, so any error in the gap shows in them, and a laser of 2.33 eV that is near the real gap, or above it, gives other strengths, by resonance.", "A separate calculation of its harmonic spectrum, by frozen waves, found no imaginary mode at its own wavevectors."]}, "run_times": {"this_property": ["r²SCAN DFPT Γ-point phonons, permittivity and Born charges with their ground state (10 atoms, 80 k-points, further k-points of its own for the field's response): 44 s on 16 vCPUs (AMD EPYC).", "r²SCAN DFPT Raman tensors and χ⁽²⁾ with their ground state (10 atoms, 4×4×4 k-mesh, 7×7×7 k-mesh for the density and further k-points of its own for the field's response): 3.2 min on 16 vCPUs (AMD EPYC).", "Together these used 63 vCPU-minutes."]}}